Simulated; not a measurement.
{"formula": "ZnGaAlF6", "space_group": "P312", "property": "elastic stiffness", "method": {"name": "r²SCAN, from the stresses under strains of about 1% with the atoms relaxed, at 0 K", "program": "dft", "known_error": "In our tests of r²SCAN on semiconductors and insulators without moments, the bulk modulus was typically 6% from the measured one (167 crystals), and the shear modulus 4%, mostly too high (57)."}, "notes": ["The constants are the independent ones, in Voigt's notation, with x along a and y in the plane of a and b.", "The first three moduli are a polycrystal's, as Hill's means of Reuss's and Voigt's bounds, and they give the sound speeds and the Debye temperature. The hydrostatic bulk modulus is a single crystal's, in the limit of zero pressure. The minimum conductivity is Cahill's estimate of what vibrations alone would carry in the same solid fully disordered, at high temperature, and isn't the crystal's.", "An elastically stable crystal can still have unstable vibrations.", "The remaining notes are on the crystal's structure and ground state.", "The gap of a halide in r²SCAN is typically 25 to 35% too narrow, by our tests."], "structure": {"cell": {"a": 5.162, "c": 5.583}, "sites": [["Zn", "1a", 0, 0, 0], ["Ga", "1d", "1/3", "2/3", 0.5], ["Al", "1e", "2/3", "1/3", 0], ["F", "6l", 0.3644, 0.0572, 0.8156]], "relaxed_in": "r²SCAN", "starting_structure": "a calculated one from the Alexandria database"}, "values": {"bulk_modulus_GPa": 45.2, "shear_modulus_GPa": 14.5, "young_modulus_GPa": 39.4, "poisson_ratio": 0.35, "elastically_stable": true, "elastic_constants_GPa": {"C11": 96.4, "C12": 58.1, "C13": 27.8, "C33": 42.4, "C44": 10.2, "C15": 3.6}, "density_g_per_cm3": 3.56, "hydrostatic_bulk_modulus_GPa": 39.1, "bulk_modulus_bounds_GPa": [39.1, 51.4], "shear_modulus_bounds_GPa": [13.1, 16.0], "universal_anisotropy_index": 1.4, "bulk_over_shear_modulus": 3.11, "young_moduli_along_x_y_z_GPa": [54.9, 54.9, 32.4], "linear_compressibilities_along_x_y_z_per_TPa": [2.92, 2.92, 19.8], "longitudinal_sound_speed_km_per_s": 4.26, "transverse_sound_speed_km_per_s": 2.02, "mean_sound_speed_km_per_s": 2.27, "debye_temperature_K": 279, "minimum_lattice_thermal_conductivity_W_per_m_K": 0.78}, "ground_state": {"method": "r²SCAN", "program": "dft", "energy_above_hull_meV_per_atom": 118, "magnetic_order": "none"}, "run_times": {"this_property": ["r²SCAN relaxation in a fixed cell for the elastic constants, 4 runs (9 atoms, 150 k-points): from 11 s to 13 s (both of those: 4 steps) on 16 vCPUs (AMD EPYC), summing to 49 s.", "r²SCAN relaxation in a fixed cell for the elastic constants (9 atoms, 150 k-points, 1 step): 10 s on 4 vCPUs (AMD EPYC).", "Together these used 14 vCPU-minutes."]}}